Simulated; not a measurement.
{"series": "Guests in place of Al at the Σ3 (112)[1-10] symmetric tilt boundary of RuAl (CsCl type)", "what_changes": "the guest", "about": "These values are gathered from the members' own records, and the series may have further members that aren't given here. A pair of members is compared in the methods that have both. The methods disagree on it if two put it in opposite orders, each by more than any stated margin, and it's otherwise too close to tell if one is within that margin. Signs are counted likewise. A percentage is null where the mean size is within the margin. Agreement between methods doesn't show that they're right.", "quantities": [{"quantity": "segregation energy, in eV: the guest's lowest form at the boundary less its lowest in the bulk, so negative where it's bound", "methods_and_checks": [{"for": ["Mg in place of Al", "Si in place of Al", "P in place of Al", "S in place of Al", "Cl in place of Al", "Ti in place of Al", "Ni in place of Al", "Cu in place of Al", "Zn in place of Al", "Mo in place of Al", "Ru in place of Al", "Ag in place of Al", "Sn in place of Al", "Ta in place of Al", "W in place of Al"], "about": "r²SCAN relaxations, from a learned potential's search, with the other methods as single points on those structures, scaled to their own lattices. They're at 0 K, with one guest in a small periodic cell. A guest is kept to its named sort of site, in the bulk too, though it may prefer another. In our tests on 6 cases in conducting compounds, twice the area moved the lowest segregation energy by 0.03 eV on average (3% of the mean size, and at most 0.05 eV), and the change in the work of separation by 0.02 eV on average (2% of the mean size, and at most 0.03 eV). Harder searches on other potentials found a form over 0.05 eV lower, in the bulk or at the boundary, in 1 of 20 random cases, and on the faces in 1 of 20. The wider cells were of NiAl, RuAl and TiN, the searches were in those, ZrN and TaN, and neither had a silicide or an antisite. Too few measurements could be compared to pass or fail our segregation energies in conducting compounds. Against the only one, a loosely measured free energy in NiAl, r²SCAN bound the guest too strongly, by 438% of the measured size."}, {"for": ["Mn in place of Al", "Co in place of Al"], "about": "r²SCAN relaxations, from a learned potential's search, with the other methods as single points on those structures, scaled to their own lattices. They're at 0 K, with one guest in a small periodic cell. A guest is kept to its named sort of site, in the bulk too, though it may prefer another. In our tests on 6 cases in conducting compounds, twice the area moved the lowest segregation energy by 0.03 eV on average (3% of the mean size, and at most 0.05 eV), and the change in the work of separation by 0.02 eV on average (2% of the mean size, and at most 0.03 eV). Harder searches on other potentials found a form over 0.05 eV lower, in the bulk or at the boundary, in 1 of 20 random cases, and on the faces in 1 of 20. The wider cells were of NiAl, RuAl and TiN, the searches were in those, ZrN and TaN, and neither had a silicide or an antisite. Too few measurements could be compared to pass or fail our segregation energies in conducting compounds. Against the only one, a loosely measured free energy in NiAl, r²SCAN bound the guest too strongly, by 438% of the measured size."}], "members": [{"member": "Mg in place of Al", "note": "In r²SCAN, at the boundary, the cell without the guest is magnetic, which may be an artefact.", "r²SCAN": -0.34, "PBEsol": -0.31, "RPBE": -0.3}, {"member": "Si in place of Al", "note": "In r²SCAN, at the boundary, the cell without the guest is magnetic, which may be an artefact.", "r²SCAN": 0.09, "PBEsol": 0.07, "RPBE": 0.07}, {"member": "P in place of Al", "note": "In r²SCAN, at the boundary, the cell without the guest is magnetic, which may be an artefact.", "r²SCAN": 0.06, "PBEsol": 0.06, "RPBE": 0.01}, {"member": "S in place of Al", "note": "In r²SCAN, at the boundary, the cell without the guest is magnetic, which may be an artefact.", "RPBE": -0.33}, {"member": "Cl in place of Al", "note": "In r²SCAN, at the boundary, the cell without the guest is magnetic, which may be an artefact.", "r²SCAN": -0.87, "PBEsol": -0.85, "RPBE": -0.93}, {"member": "Ti in place of Al", "note": "In r²SCAN, at the boundary, the cell without the guest is magnetic, which may be an artefact.", "r²SCAN": -0.1, "PBEsol": -0.13, "RPBE": -0.1}, {"member": "Mn in place of Al", "note": "In r²SCAN, at the boundary, the cell without the guest is magnetic, which may be an artefact.", "r²SCAN": -0.11, "PBEsol": -0.24, "RPBE": -0.12}, {"member": "Co in place of Al", "note": "In r²SCAN, at the boundary, the cell without the guest is magnetic, which may be an artefact.", "r²SCAN": -0.18, "PBEsol": -0.55, "RPBE": -0.45}, {"member": "Ni in place of Al", "note": "A form at the boundary that relaxed about 0.8 eV lower isn't counted, since in it the guest or a host's atom moved to the other element's site. In r²SCAN, at the boundary, the cell without the guest is magnetic, which may be an artefact.", "r²SCAN": -0.23, "PBEsol": -0.26}, {"member": "Cu in place of Al", "note": "A form at the boundary that relaxed about 0.8 eV lower isn't counted, since in it the guest or a host's atom moved to the other element's site. In r²SCAN, at the boundary, the cell without the guest is magnetic, which may be an artefact.", "r²SCAN": -0.35, "PBEsol": -0.33, "RPBE": -0.34}, {"member": "Zn in place of Al", "note": "In r²SCAN, at the boundary, the cell without the guest is magnetic, which may be an artefact.", "r²SCAN": -0.29, "PBEsol": -0.28, "RPBE": -0.28}, {"member": "Mo in place of Al", "note": "In r²SCAN, at the boundary, the cell without the guest is magnetic, which may be an artefact.", "r²SCAN": -0.44, "PBEsol": -0.54, "RPBE": -0.47}, {"member": "Ru in place of Al", "note": "In r²SCAN, at the boundary, the cell without the guest is magnetic, which may be an artefact.", "r²SCAN": -0.98, "PBEsol": -1.27, "RPBE": -1.08}, {"member": "Ag in place of Al", "note": "A form at the boundary that relaxed about 1.4 eV lower isn't counted, since in it the guest or a host's atom moved to the other element's site. In r²SCAN, at the boundary, the cell without the guest is magnetic, which may be an artefact.", "r²SCAN": -0.63, "RPBE": -0.59}, {"member": "Sn in place of Al", "note": "In r²SCAN, at the boundary, the cell without the guest is magnetic, which may be an artefact.", "r²SCAN": -0.08, "PBEsol": -0.11, "RPBE": -0.12}, {"member": "Ta in place of Al", "note": "In r²SCAN, at the boundary, the cell without the guest is magnetic, which may be an artefact.", "r²SCAN": -0.13, "PBEsol": -0.2, "RPBE": -0.15}, {"member": "W in place of Al", "note": "In r²SCAN, at the boundary, the cell without the guest is magnetic, which may be an artefact.", "r²SCAN": -0.26, "PBEsol": -0.37, "RPBE": -0.3}]}, {"quantity": "change in the ideal work of separation, in eV for each guest, when the boundary is parted into two free faces, with the guest in its lowest form on or just under either face", "methods_and_checks": [{"for": ["Mg in place of Al", "Si in place of Al", "P in place of Al", "S in place of Al", "Cl in place of Al", "Ti in place of Al", "Cu in place of Al", "Zn in place of Al", "Mo in place of Al", "Ru in place of Al", "Ag in place of Al", "Sn in place of Al", "Ta in place of Al", "W in place of Al"], "about": "r²SCAN relaxations, from a learned potential's search, with the other methods as single points on those structures, scaled to their own lattices. They're at 0 K, with one guest in a small periodic cell. A guest is kept to its named sort of site, in the bulk too, though it may prefer another. In our tests on 6 cases in conducting compounds, twice the area moved the lowest segregation energy by 0.03 eV on average (3% of the mean size, and at most 0.05 eV), and the change in the work of separation by 0.02 eV on average (2% of the mean size, and at most 0.03 eV). Harder searches on other potentials found a form over 0.05 eV lower, in the bulk or at the boundary, in 1 of 20 random cases, and on the faces in 1 of 20. The wider cells were of NiAl, RuAl and TiN, the searches were in those, ZrN and TaN, and neither had a silicide or an antisite. Too few measurements could be compared to pass or fail our changes to cohesion in conducting compounds. r²SCAN had the right sign for 0 of 2 guests that mechanical tests find to strengthen NiAl's boundaries, or for 2 of 2 with the guest left where the cut finds it. No other compound was checked."}, {"for": ["Mn in place of Al", "Co in place of Al"], "about": "r²SCAN relaxations, from a learned potential's search, with the other methods as single points on those structures, scaled to their own lattices. They're at 0 K, with one guest in a small periodic cell. A guest is kept to its named sort of site, in the bulk too, though it may prefer another. In our tests on 6 cases in conducting compounds, twice the area moved the lowest segregation energy by 0.03 eV on average (3% of the mean size, and at most 0.05 eV), and the change in the work of separation by 0.02 eV on average (2% of the mean size, and at most 0.03 eV). Harder searches on other potentials found a form over 0.05 eV lower, in the bulk or at the boundary, in 1 of 20 random cases, and on the faces in 1 of 20. The wider cells were of NiAl, RuAl and TiN, the searches were in those, ZrN and TaN, and neither had a silicide or an antisite. Too few measurements could be compared to pass or fail our changes to cohesion in conducting compounds. r²SCAN had the right sign for 0 of 2 guests that mechanical tests find to strengthen NiAl's boundaries, or for 2 of 2 with the guest left where the cut finds it. No other compound was checked."}], "members": [{"member": "Mg in place of Al", "note": "In r²SCAN, at the boundary, the cell without the guest is magnetic, which may be an artefact. In r²SCAN, on the faces, the cell without the guest is magnetic, which may be an artefact.", "r²SCAN": -0.83, "PBEsol": -0.76, "RPBE": -0.64}, {"member": "Si in place of Al", "note": "In r²SCAN, at the boundary, the cell without the guest is magnetic, which may be an artefact. In r²SCAN, on the faces, the cell without the guest is magnetic, which may be an artefact.", "r²SCAN": -0.19, "PBEsol": -0.09, "RPBE": -0.23}, {"member": "P in place of Al", "note": "In r²SCAN, at the boundary, the cell without the guest is magnetic, which may be an artefact. In r²SCAN, on the faces, the cell without the guest is magnetic, which may be an artefact.", "r²SCAN": -0.95, "PBEsol": -0.79, "RPBE": -0.97}, {"member": "S in place of Al", "note": "In r²SCAN, at the boundary, the cell without the guest is magnetic, which may be an artefact. In r²SCAN, on the faces, the cell without the guest is magnetic, which may be an artefact.", "r²SCAN": -1.86, "PBEsol": -1.55, "RPBE": -1.77}, {"member": "Cl in place of Al", "note": "In r²SCAN, at the boundary, the cell without the guest is magnetic, which may be an artefact. In r²SCAN, on the faces, the cell without the guest is magnetic, which may be an artefact.", "r²SCAN": -3.71, "PBEsol": -2.99, "RPBE": -3.44}, {"member": "Ti in place of Al", "note": "In r²SCAN, at the boundary, the cell without the guest is magnetic, which may be an artefact. In r²SCAN, on the faces, the cell without the guest is magnetic, which may be an artefact.", "r²SCAN": 0.05, "PBEsol": 0.1, "RPBE": 0.06}, {"member": "Mn in place of Al", "note": "In r²SCAN, at the boundary, the cell without the guest is magnetic, which may be an artefact. In r²SCAN, on the faces, the cell without the guest is magnetic, which may be an artefact.", "r²SCAN": 0.04}, {"member": "Co in place of Al", "note": "In r²SCAN, at the boundary, the cell without the guest is magnetic, which may be an artefact. In r²SCAN, on the faces, the cell without the guest is magnetic, which may be an artefact.", "r²SCAN": 0.0, "PBEsol": 0.38, "RPBE": 0.21}, {"member": "Cu in place of Al", "note": "A form at the boundary that relaxed about 0.8 eV lower isn't counted, since in it the guest or a host's atom moved to the other element's site. In r²SCAN, at the boundary, the cell without the guest is magnetic, which may be an artefact. In r²SCAN, on the faces, the cell without the guest is magnetic, which may be an artefact.", "PBEsol": -0.09, "RPBE": -0.24}, {"member": "Zn in place of Al", "note": "In r²SCAN, at the boundary, the cell without the guest is magnetic, which may be an artefact. In r²SCAN, on the faces, the cell without the guest is magnetic, which may be an artefact.", "r²SCAN": -0.48, "PBEsol": -0.29, "RPBE": -0.43}, {"member": "Mo in place of Al", "note": "In r²SCAN, at the boundary, the cell without the guest is magnetic, which may be an artefact. In r²SCAN, on the faces, the cell without the guest is magnetic, which may be an artefact.", "r²SCAN": 0.46, "PBEsol": 0.48, "RPBE": 0.41}, {"member": "Ru in place of Al", "note": "In r²SCAN, at the boundary, the cell without the guest is magnetic, which may be an artefact. In r²SCAN, on the faces, the cell without the guest is magnetic, which may be an artefact.", "r²SCAN": 0.77, "PBEsol": 0.72, "RPBE": 0.63}, {"member": "Ag in place of Al", "note": "A form at the boundary that relaxed about 1.4 eV lower isn't counted, since in it the guest or a host's atom moved to the other element's site. In r²SCAN, at the boundary, the cell without the guest is magnetic, which may be an artefact. In r²SCAN, on the faces, the cell without the guest is magnetic, which may be an artefact.", "r²SCAN": -1.17, "PBEsol": -0.78, "RPBE": -1.06}, {"member": "Sn in place of Al", "note": "In r²SCAN, at the boundary, the cell without the guest is magnetic, which may be an artefact. In r²SCAN, on the faces, the cell without the guest is magnetic, which may be an artefact.", "r²SCAN": -1.47, "PBEsol": -1.35, "RPBE": -1.39}, {"member": "Ta in place of Al", "note": "In r²SCAN, at the boundary, the cell without the guest is magnetic, which may be an artefact. In r²SCAN, on the faces, the cell without the guest is magnetic, which may be an artefact.", "r²SCAN": 0.13, "PBEsol": 0.19, "RPBE": 0.13}, {"member": "W in place of Al", "note": "In r²SCAN, at the boundary, the cell without the guest is magnetic, which may be an artefact. In r²SCAN, on the faces, the cell without the guest is magnetic, which may be an artefact.", "r²SCAN": 0.3, "PBEsol": 0.33, "RPBE": 0.26}]}]}